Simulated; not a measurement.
{"formula": "Bi3In5O12", "space_group": "Ia-3d", "property": "elastic stiffness", "method": {"name": "r²SCAN, from the stresses under small strains with the atoms relaxed, at 0 K", "program": "dft", "known_error": "In our tests of r²SCAN on semiconductors and insulators without moments, the bulk modulus was typically 6% from the measured one (167 crystals), and the shear modulus 4%, mostly too high (57)."}, "notes": ["The values leave out spin–orbit coupling.", "The remaining notes are on the crystal's structure and ground state.", "With spin–orbit coupling a gap in r²SCAN is usually too narrow, so it needn't be nearer the real one than the gap without."], "caution": "Some of these results are doubtful; see the notes after them.", "structure": {"cell": {"a": 13.242}, "sites": [["Bi", "24c", 0.125, 0, 0.25], ["In", "16a", 0, 0, 0], ["In", "24d", 0.375, 0, 0.25], ["O", "96h", 0.0239, 0.0609, 0.6504]], "relaxed_in": "r²SCAN", "starting_structure": "a calculated one from the Alexandria database"}, "values": {"bulk_modulus_GPa": null, "shear_modulus_GPa": null, "young_modulus_GPa": null, "poisson_ratio": null, "elastically_stable": null, "elastic_constants_GPa": null, "density_g_per_cm3": 7.97}, "ground_state": {"method": "r²SCAN", "program": "dft", "energy_above_hull_meV_per_atom": 118, "magnetic_order": "none"}, "notes_on_the_results": {"notes": ["A strain of about 1% moves atoms by up to 0.21 Å, too far for the stresses to be taken as linear in it, so there are no reliable elastic constants. The crystal is very soft along that motion, or unstable. Atoms of the site O move furthest, one of them roughly along b, under the strain ε₂ = +1%, ε₅ = −1.5%.", "A linear fit to the stresses all the same gives, in GPa, C₁₁ = 132, C₁₂ = 53.6, C₄₄ = 24.2 (atoms relaxed under strains of about 1%). Hill's mean of those gives a bulk modulus of 79.7 GPa and a shear modulus of 29.3 GPa. These numbers may be far off, and don't count as results.", "The remaining notes are on the crystal's structure and ground state.", "The ground state's band edges weren't searched for again with spin–orbit coupling, so its gap with that may be too wide.", "Without spin–orbit coupling, a wide gap in r²SCAN of an oxide of Bi is typically within about 10% of the measured edge of absorption."]}, "run_times": {"this_property": ["r²SCAN relaxation in a fixed cell for the elastic constants, 2 runs (80 atoms, 3×3×3 k-mesh, 8 steps): 8 s each on one H100 GPU."]}}